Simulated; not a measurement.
{"series": "Guests put into the same voids of amorphous Cu₅₀Zr₅₀, in which only the guest changes", "guest": "Au", "host": "amorphous Cu₅₀Zr₅₀", "what": "One extra Au atom, put in turn into each cell's roomiest void and the roomiest that lies 4.5 Å or more from that, and the lowest way that was found out of the place in which it comes to rest. That can be the site of a host atom, which it has pushed away. These are single hops, often uphill or with neighbours moving too, and not a path across the film.", "method": "Plane-wave PAW DFT in our DFT code, in neutral cells at the host's own lattice, with a Gaussian smearing of 0.1 eV and no vibrational terms. r²SCAN relaxed the atoms to about 0.025 eV/Å, and ran climbing-image elastic bands to 0.06, at the one k-point (¼, ¼, ¼) and without the program's default test that a top has only one unstable direction. Its energies are single points with a search for lower electronic states, on a shifted 2×2×2 mesh, with a smooth cutoff centred on 510 eV, and are extrapolated to no smearing. PBEsol and RPBE have the same structures, scaled to the host's volume in that functional, with no relaxation or search of their own, so a very low barrier can come out negative. They start from r²SCAN's state, or for a foreign guest from V to Ni afresh, with a moment on it.", "search": "The learned potential PET-MAD-S 1.6 let the guest fall, up to six times, to any lower state that it found within 2 Å or behind a barrier under 0.3 eV. It then pulled it in up to 16 directions until it rested in a well 2 Å or more away, and relaxed up to six of those paths. r²SCAN ran up to four of the lowest. From r²SCAN's start, another learned potential then made bands to up to 32 points around the guest, and r²SCAN ran up to three of the lowest. Where r²SCAN met a lower start, both searches proposed again from there, for up to six rounds in all. r²SCAN's lowest band from the last start that moves the guest 1.8 Å or more is given, with any that ends in a well preferred.", "definitions": "The solution energy is the cell's with the guest, less the host's and that of an atom of the guest's element. Where the host relaxed to a lower state once the guest was taken out, that state is the reference (host_settled_by_eV). The barrier is the path's top over its start, and the top over the element is the sum of those two. Any settling of the glass along the path counts in its top and end. An element's reference is its crystal, relaxed in each functional: face-centred cubic Au. A rate is (kT/h) exp(−barrier/kT), with that prefactor assumed, for a guest that is already at the start. It ignores the hop back, and so is no rate of diffusion. Neighbours lie within 0.45 Å of the sum of the two covalent radii. Charges and volumes are Bader's, and are null where the program warned of unstable basins at or beside the guest, and for Be, whose charges proved erratic. Moments are Hirshfeld's, and in a host that is otherwise no magnet a small one on the cell alone may be an artefact. atoms_near lists those within 3.6 Å of the guest, by their x, y and z from it in Å. band is at the one k-point, and gives each image's distance of the guest from its start in Å, and its energy in eV. Of the other bands, an unfinished one was usually stopped as too high, so its top is no saddle, and one to no well ends under 0.05 eV below its top. band's_warnings are the program's own codes. estimated_change_at_a_relaxed_volume_eV comes from the pressures and the bulk modulus, and isn't included in any value.", "lab_check": "This missed its check. In 16 scored cases in glasses of metals alone, the main method's mean barrier was on average 48% from the measured activation energy of diffusion (Hahn et al., 1987; Dörner and Mehrer, 1991; Sharma et al., 1994; Faupel et al., 2003; Rigoni et al., 2024), and too low in all, where our mark was 20%. So these single hops' barriers and rates shouldn't be taken for those of long-range diffusion. Changes between guests in one glass were off by a mean of 0.18 eV, or 65% of their measured size, and 8 of the 8 over 0.3 eV had the right sign. Ag's mean barrier in CuZr was 32% over a doubtful measurement that we had set aside beforehand. No solution energy was checked.", "known_errors": "Sites differ, so in nitrides and carbides a case's mean solution energy has a standard error of about 0.24 eV (34% of its typical size), and its mean barrier one of 0.23 eV (18%). In other hosts those are 0.16 eV (26%) and 0.18 eV (16%). A missed path leaves a barrier too high, and a missed site leaves a solution energy too high and usually its barrier too low. A settling of the glass that no run exposed counts as binding, and leaves a solution energy too low. The later rounds of the search lowered the first round's top by over 0.1 eV in 161 of 791 voids. In 5% of hops the motion across the top is chiefly the host's, so the barrier of the guest's own step may differ. In 15 cases, a search twice as hard from another seed moved 90 solution energies by a mean of 0.24 eV (31% of their mean size): 22 down and 14 up by over 0.1 eV, and at worst by 2.0. It moved 88 barriers by a mean of 0.29 eV (22% of their mean size): 22 down and 24 up by over 0.1 eV, and at worst by 2.5. It moved those 15 cases' mean barriers by a mean of 0.16 eV (12% of their mean size). Going from the one k-point to the mesh moved 1309 barriers of voids and vacancies by a mean of 0.05 eV (5% of their mean size), and a 3×3×3 mesh then moved 16 voids' barriers by a mean of 0.02 eV (1% of their mean size). VASP's r²SCAN, on the same structures, differed from 23 barriers by a mean of 0.005 eV (0.5% of their mean size). The test of a top's order left 13 voids' barriers unchanged, 12 of them in metallic glasses. Three more, in trial cells of nitrides, gave no comparison, as the repeat found a lower start. No larger cell was tried.", "the_host": {"cells": "3 periodic cells with no surface, chosen from four or five for a low energy and no strong Bragg peak, though so small a cell can be partly ordered or demixed. Learned potentials quenched them from the melt (NEP89, under 1 GPa, at about 1 and 6 K/ps). The learned PET-MAD-S 1.6 annealed each briefly and kept whichever of 530 or more local disturbances, swaps of unlike atoms among them, lowered it, and r²SCAN relaxed it to about zero stress. Such a glass can still settle further, and a deposited film can be more porous, less pure or crystalline.", "atoms_in_a_cell": {"Cu": 50, "Zr": 50}, "in_r²SCAN_without_spin": {"density_g_cm3": 7.39, "one_cell's_rough_bulk_modulus_GPa": 120, "states_at_the_Fermi_level_per_eV_and_atom": 0.82}}, "over_the_voids": {"solution_energy_eV": {"count": 6, "mean": {"r²SCAN": -0.74, "PBEsol": -0.68, "RPBE": -0.64}, "r²SCAN's_range": [-0.95, -0.54], "r²SCAN's_standard_error": 0.06, "methods'_agreement_beyond_0.05_eV": {"on_each_member's_sign": {"agree": 6, "disagree": 0}, "on_each_pair's_order": {"agree": 11, "disagree": 1, "too_close_to_tell": 3}}}, "barrier_eV": {"count": 6, "mean": {"r²SCAN": 0.94, "PBEsol": 0.92, "RPBE": 0.86}, "r²SCAN's_range": [0.54, 1.61], "r²SCAN's_standard_error": 0.16, "methods'_agreement_beyond_0.05_eV": {"on_each_member's_sign": {"agree": 6, "disagree": 0}, "on_each_pair's_order": {"agree": 13, "disagree": 1, "too_close_to_tell": 1}}}, "top_over_the_element_eV": {"count": 6, "mean": {"r²SCAN": 0.2, "PBEsol": 0.23, "RPBE": 0.21}, "r²SCAN's_range": [-0.29, 0.66], "r²SCAN's_standard_error": 0.14, "methods'_agreement_beyond_0.05_eV": {"on_each_member's_sign": {"agree": 4, "disagree": 0, "too_close_to_tell": 2}, "on_each_pair's_order": {"agree": 14, "disagree": 0, "too_close_to_tell": 1}}}}, "voids": [{"cell": 1, "solution_energy_eV": {"r²SCAN": -0.54, "PBEsol": -0.46, "RPBE": -0.49}, "barrier_eV": {"r²SCAN": 0.67, "PBEsol": 0.51, "RPBE": 0.57}, "top_over_the_element_eV": {"r²SCAN": 0.13, "PBEsol": 0.04, "RPBE": 0.08}, "end_over_start_eV": {"r²SCAN": 0.11, "PBEsol": 0.0, "RPBE": 0.12}, "log10_of_the_hop's_rate_per_s": {"100 °C": {"r²SCAN": 3.9, "PBEsol": 6.0, "RPBE": 5.2, "spread": 2.1}, "400 °C": {"r²SCAN": 8.2, "PBEsol": 9.3, "RPBE": 8.9, "spread": 1.1}}, "in_r²SCAN": {"start's_distance_from_the_void_Å": 0.2, "at_the_start": {"neighbours": {"Cu": {"count": 1, "shortest_Å": 3.08, "mean_Å": 3.08}, "Zr": {"count": 8, "shortest_Å": 2.61, "mean_Å": 2.86}}, "charge_e": null, "moment_μB": 0.0, "atoms_near": "Zr -1.14 2.04 -1.16; Zr 0.21 0.24 2.63; Zr 0.39 -2.04 -1.73; Zr -2.62 -0.89 -0.01; Zr 2.62 -0.79 0.58; Zr 1.78 0.82 -2.30; Cu -1.12 -0.08 -2.86; Zr 1.81 2.32 0.91; Zr -0.41 -2.73 1.64; Zr -2.43 1.92 1.78"}, "host_atoms_displaced_over_1_Å_at_the_start": {}, "rise_in_the_cell's_pressure_on_insertion_GPa": 1.53, "estimated_change_at_a_relaxed_volume_eV": {"solution_energy": -0.11, "barrier": 0.02}, "at_the_top": {"neighbours": {"Cu": {"count": 2, "shortest_Å": 2.69, "mean_Å": 2.76}, "Zr": {"count": 8, "shortest_Å": 2.57, "mean_Å": 3.05}}, "charge_e": -1.76, "volume_Å³": 27.3, "moment_μB": 0.0, "atoms_near": "Zr -1.62 -0.69 1.87; Cu 0.79 0.77 -2.45; Zr 1.03 2.48 -0.31; Zr 2.22 -1.22 -1.12; Cu -1.63 0.91 -2.12; Zr -1.10 -1.73 -2.14; Zr 1.26 -2.03 2.17; Zr 0.06 -3.30 -0.01; Zr 1.84 0.97 2.68; Zr -2.79 2.03 0.28"}, "moving_most_across_the_top": "the guest", "at_the_end": {"neighbours": {"Cu": {"count": 2, "shortest_Å": 2.73, "mean_Å": 2.83}, "Zr": {"count": 8, "shortest_Å": 2.7, "mean_Å": 3.02}}, "charge_e": null, "moment_μB": 0.0}, "jump_Å": 2.73, "neighbours_left_behind": 4, "other_atoms_that_moved_over_1_Å": ["Zr 2.1", "Cu 1.6"], "band": [[0.0, 0.0], [0.1, 0.08], [0.6, 0.25], [1.0, 0.35], [1.3, 0.35], [1.6, 0.48], [2.0, 0.63], [2.4, 0.57], [2.6, 0.5], [2.7, 0.21], [2.7, 0.12]], "band's_warnings": ["neb_end_point"], "other_bands'_tops_eV": ["0.63", "0.87", "0.82 (unfinished)", "0.82 (unfinished)", "0.87 (unfinished)"], "moved_with_spin": false, "rise_in_the_cell's_pressure_from_start_to_top_GPa": -0.15}}, {"cell": 1, "took_the_site_of_a_host_atom": "Zr", "solution_energy_eV": {"r²SCAN": -0.81, "PBEsol": -0.64, "RPBE": -0.62}, "barrier_eV": {"r²SCAN": 1.21, "PBEsol": 1.21}, "top_over_the_element_eV": {"r²SCAN": 0.4, "PBEsol": 0.56, "RPBE": 0.42}, "end_over_start_eV": {"r²SCAN": 0.23, "PBEsol": 0.02, "RPBE": 0.05}, "log10_of_the_hop's_rate_per_s": {"100 °C": {"r²SCAN": -3.4, "PBEsol": -3.4, "RPBE": -1.1, "spread": 2.3}, "400 °C": {"r²SCAN": 4.1, "PBEsol": 4.1, "RPBE": 5.4, "spread": 1.3}}, "in_r²SCAN": {"start's_distance_from_the_void_Å": 2.0, "at_the_start": {"neighbours": {"Cu": {"count": 6, "shortest_Å": 2.68, "mean_Å": 2.85}, "Zr": {"count": 6, "shortest_Å": 2.88, "mean_Å": 3.04}}, "charge_e": null, "moment_μB": 0.0, "atoms_near": "Cu -1.01 -1.93 -1.57; Cu -1.42 2.06 -1.03; Cu 1.83 -1.40 1.64; Cu -2.27 1.25 1.19; Zr 2.87 0.09 -0.22; Zr -0.76 -0.24 2.80; Cu 1.38 1.98 -1.67; Zr -0.17 -2.83 0.80; Zr -0.32 0.35 -2.99; Zr 0.23 2.98 0.68; Cu -2.55 -1.54 0.88; Zr -3.08 -0.11 -1.46"}, "host_atoms_displaced_over_1_Å_at_the_start": {"Cu": 1, "Zr": 1}, "rise_in_the_cell's_pressure_on_insertion_GPa": 1.31, "estimated_change_at_a_relaxed_volume_eV": {"solution_energy": -0.08, "barrier": -0.07}, "at_the_top": {"neighbours": {"Cu": {"count": 4, "shortest_Å": 2.54, "mean_Å": 2.58}, "Zr": {"count": 7, "shortest_Å": 2.74, "mean_Å": 3.05}}, "charge_e": -1.51, "volume_Å³": 23.5, "moment_μB": 0.0, "atoms_near": "Cu 0.68 -1.60 -1.85; Cu -0.81 -1.86 1.60; Cu 0.16 2.35 -1.09; Cu -0.72 2.12 1.30; Zr -2.05 0.15 -1.81; Zr 0.91 0.27 2.59; Zr 2.86 0.39 -0.21; Zr 1.56 -2.45 0.54; Zr -2.79 0.28 1.44; Zr 1.10 0.78 -3.10; Zr -1.57 -3.01 -0.89"}, "moving_most_across_the_top": "Cu, 5.2 Å from the guest", "at_the_end": {"neighbours": {"Cu": {"count": 5, "shortest_Å": 2.48, "mean_Å": 2.73}, "Zr": {"count": 6, "shortest_Å": 2.68, "mean_Å": 2.92}}, "charge_e": -1.41, "volume_Å³": 22.7, "moment_μB": 0.0}, "jump_Å": 2.4, "neighbours_left_behind": 4, "other_atoms_that_moved_over_1_Å": ["Zr 2.4", "Cu 2.4", "Cu 1.7", "Cu 1.5"], "band": [[0.0, 0.0], [0.5, 0.26], [1.1, 0.83], [1.6], [1.8, 0.8], [2.0, 0.2], [2.4, -0.05]], "other_bands'_tops_eV": ["1.28", "1.71 (unfinished)", "1.80 (unfinished)", "1.93 (unfinished)", "2.14 (unfinished)"], "moved_with_spin": false, "rise_in_the_cell's_pressure_from_start_to_top_GPa": 0.48}}, {"cell": 2, "solution_energy_eV": {"r²SCAN": -0.73, "PBEsol": -0.7, "RPBE": -0.69}, "barrier_eV": {"r²SCAN": 0.71, "PBEsol": 0.74, "RPBE": 0.65}, "top_over_the_element_eV": {"r²SCAN": -0.02, "PBEsol": 0.04, "RPBE": -0.04}, "end_over_start_eV": {"r²SCAN": 0.49, "PBEsol": 0.5, "RPBE": 0.52}, "log10_of_the_hop's_rate_per_s": {"100 °C": {"r²SCAN": 3.3, "PBEsol": 2.9, "RPBE": 4.2, "spread": 1.3}, "400 °C": {"r²SCAN": 7.9, "PBEsol": 7.6, "RPBE": 8.3, "spread": 0.7}}, "in_r²SCAN": {"start's_distance_from_the_void_Å": 0.4, "at_the_start": {"neighbours": {"Cu": {"count": 4, "shortest_Å": 2.55, "mean_Å": 2.84}, "Zr": {"count": 6, "shortest_Å": 2.67, "mean_Å": 2.82}}, "charge_e": null, "moment_μB": 0.0, "cell's_moment_μB": 1.7, "atoms_near": "Cu 0.12 -1.61 1.98; Cu -0.55 -1.08 -2.31; Zr -0.62 1.02 2.39; Zr 2.28 -1.26 -0.81; Zr 0.96 1.30 -2.32; Zr -2.24 -1.76 -0.20; Zr -2.15 1.64 -0.98; Zr 2.24 1.82 0.71; Cu -0.06 3.06 0.05; Cu 0.11 -3.08 -0.53; Cu -2.34 -1.17 2.41"}, "host_atoms_displaced_over_1_Å_at_the_start": {}, "rise_in_the_cell's_pressure_on_insertion_GPa": 1.17, "estimated_change_at_a_relaxed_volume_eV": {"solution_energy": -0.06, "barrier": -0.03}, "at_the_top": {"neighbours": {"Cu": {"count": 2, "shortest_Å": 2.57, "mean_Å": 2.65}, "Zr": {"count": 8, "shortest_Å": 2.66, "mean_Å": 3.02}}, "charge_e": -1.73, "volume_Å³": 25.9, "moment_μB": 0.0, "cell's_moment_μB": 2.7, "atoms_near": "Cu -1.63 1.98 0.13; Zr 0.49 -2.53 -0.68; Zr 0.67 1.87 1.83; Cu 2.43 -0.38 1.19; Zr -0.60 0.15 -2.74; Zr -2.12 -0.22 1.88; Zr 2.44 -0.08 -1.62; Zr 0.61 2.73 -1.50; Cu -1.31 -2.74 1.55; Zr 0.82 -1.66 2.92; Zr -3.31 0.42 -1.22"}, "moving_most_across_the_top": "the guest", "at_the_end": {"neighbours": {"Cu": {"count": 2, "shortest_Å": 2.56, "mean_Å": 2.57}, "Zr": {"count": 7, "shortest_Å": 2.71, "mean_Å": 2.91}}, "charge_e": -1.92, "volume_Å³": 26.2, "moment_μB": 0.0, "cell's_moment_μB": 2.9}, "jump_Å": 2.53, "neighbours_left_behind": 5, "other_atoms_that_moved_over_1_Å": ["Zr 2.1", "Zr 2.1", "Cu 1.2", "Cu 1.0"], "band": [[0.0, 0.0], [0.1, 0.06], [0.2, 0.13], [0.3, 0.18], [0.5, 0.54], [0.8, 0.74], [1.1, 0.78], [1.4, 0.79], [1.9], [2.3, 0.77], [2.5, 0.66]], "other_bands'_tops_eV": ["0.97", "1.04 (unfinished)", "1.53 (unfinished)", "1.75 (unfinished)", "1.85 (unfinished)"], "moved_with_spin": false, "rise_in_the_cell's_pressure_from_start_to_top_GPa": 0.25}}, {"cell": 2, "took_the_site_of_a_host_atom": "Cu", "doubts": ["Some of these results are doubtful; see the notes after them."], "solution_energy_eV": {"r²SCAN": -0.61, "PBEsol": -0.61, "RPBE": -0.56}, "barrier_eV": {"r²SCAN": 0.93, "PBEsol": 0.86, "RPBE": 0.8}, "top_over_the_element_eV": {"r²SCAN": 0.33, "PBEsol": 0.25, "RPBE": 0.24}, "end_over_start_eV": {"r²SCAN": 0.54, "PBEsol": 0.58, "RPBE": 0.47}, "log10_of_the_hop's_rate_per_s": {"100 °C": {"r²SCAN": 0.3, "PBEsol": 1.2, "RPBE": 2.1, "spread": 1.8}, "400 °C": {"r²SCAN": 6.2, "PBEsol": 6.7, "RPBE": 7.2, "spread": 1.0}}, "host_settled_by_eV": {"r²SCAN": 0.06}, "in_r²SCAN": {"start's_distance_from_the_void_Å": 2.5, "at_the_start": {"neighbours": {"Cu": {"count": 4, "shortest_Å": 2.51, "mean_Å": 2.77}, "Zr": {"count": 7, "shortest_Å": 2.71, "mean_Å": 2.97}}, "charge_e": null, "moment_μB": 0.0, "cell's_moment_μB": 2.4, "atoms_near": "Cu -0.14 2.42 0.62; Cu 1.51 -0.73 1.97; Zr -0.08 -1.08 -2.49; Zr -1.31 -1.11 2.17; Zr -2.62 1.27 -0.11; Zr 2.43 -1.51 -0.57; Cu -2.45 -1.48 -0.66; Zr 2.39 1.57 0.79; Cu 1.94 0.85 -2.19; Zr -0.40 -3.12 -0.04; Zr 0.20 2.85 -1.80"}, "host_atoms_displaced_over_1_Å_at_the_start": {"Cu": 2, "Zr": 1}, "rise_in_the_cell's_pressure_on_insertion_GPa": 1.24, "estimated_change_at_a_relaxed_volume_eV": {"solution_energy": -0.08, "barrier": -0.01}, "at_the_top": {"neighbours": {"Cu": {"count": 5, "shortest_Å": 2.51, "mean_Å": 2.78}, "Zr": {"count": 7, "shortest_Å": 2.66, "mean_Å": 3.06}}, "charge_e": null, "moment_μB": 0.0, "cell's_moment_μB": 1.8, "atoms_near": "Cu 0.58 1.24 2.10; Zr 0.94 -1.56 -1.94; Cu -2.04 -1.64 0.67; Cu -0.07 1.03 -2.61; Zr -2.27 1.02 1.38; Zr 0.87 2.67 -0.62; Cu -2.07 1.65 -1.27; Cu 2.60 0.77 -1.19; Zr 0.26 -2.94 0.99; Zr -2.27 -0.92 -2.05; Zr 2.88 -1.36 0.51; Zr -0.65 -1.07 3.30"}, "moving_most_across_the_top": "Cu, 6.3 Å from the guest", "at_the_end": {"neighbours": {"Cu": {"count": 6, "shortest_Å": 2.43, "mean_Å": 2.72}, "Zr": {"count": 5, "shortest_Å": 2.75, "mean_Å": 2.88}}, "charge_e": -1.24, "volume_Å³": 21.6, "moment_μB": 0.0, "cell's_moment_μB": 2.9}, "jump_Å": 2.48, "neighbours_left_behind": 6, "other_atoms_that_moved_over_1_Å": ["Cu 2.2", "Cu 2.2", "Zr 1.7", "Zr 1.5"], "band": [[0.0, 0.0], [0.2, 0.01], [0.5, 0.23], [1.1, 0.44], [1.3, 0.8], [1.3, 0.45], [1.5, 0.44], [1.9, 0.63], [2.3, 0.49], [2.4, 0.52], [2.5, 0.45]], "band's_warnings": ["neb_end_point"], "other_bands'_tops_eV": ["0.80", "1.17 (unfinished)", "1.17 (unfinished)", "1.28 (unfinished)", "1.76 (unfinished)"], "moved_with_spin": false, "rise_in_the_cell's_pressure_from_start_to_top_GPa": 0.06}, "notes_on_the_results": {"doubts": ["The motion across the top is chiefly that of other atoms, so the barrier of the hopping atom's own step may differ."]}}, {"cell": 3, "took_the_site_of_a_host_atom": "Zr", "solution_energy_eV": {"r²SCAN": -0.95, "PBEsol": -0.87, "RPBE": -0.8}, "barrier_eV": {"r²SCAN": 1.61, "PBEsol": 1.59, "RPBE": 1.56}, "top_over_the_element_eV": {"r²SCAN": 0.66, "PBEsol": 0.72, "RPBE": 0.76}, "end_over_start_eV": {"r²SCAN": 1.29, "PBEsol": 1.21, "RPBE": 1.17}, "log10_of_the_hop's_rate_per_s": {"100 °C": {"r²SCAN": -8.9, "PBEsol": -8.6, "RPBE": -8.1, "spread": 0.8}, "400 °C": {"r²SCAN": 1.1, "PBEsol": 1.2, "RPBE": 1.5, "spread": 0.4}}, "in_r²SCAN": {"start's_distance_from_the_void_Å": 2.7, "at_the_start": {"neighbours": {"Cu": {"count": 2, "shortest_Å": 2.67, "mean_Å": 2.68}, "Zr": {"count": 7, "shortest_Å": 2.78, "mean_Å": 2.92}}, "charge_e": -1.59, "volume_Å³": 25.1, "moment_μB": 0.0, "cell's_moment_μB": 1.7, "atoms_near": "Cu -2.14 -1.28 0.96; Cu -2.43 0.62 -0.95; Zr -0.77 0.95 2.49; Zr 0.54 1.29 -2.42; Zr 1.82 -1.45 -1.73; Zr 2.27 -0.84 1.72; Zr 2.16 2.03 -0.41; Zr -1.30 -1.61 -2.15; Zr 0.13 -2.99 0.46; Cu 1.85 1.66 2.27; Cu -0.38 -1.92 2.79; Cu -2.55 2.15 1.03; Zr -1.33 3.18 -1.03"}, "host_atoms_displaced_over_1_Å_at_the_start": {"Cu": 2, "Zr": 2}, "rise_in_the_cell's_pressure_on_insertion_GPa": 1.26, "estimated_change_at_a_relaxed_volume_eV": {"solution_energy": -0.07, "barrier": -0.05}, "at_the_top": {"neighbours": {"Cu": {"count": 2, "shortest_Å": 2.6, "mean_Å": 2.68}, "Zr": {"count": 7, "shortest_Å": 2.68, "mean_Å": 2.85}}, "charge_e": -2.01, "volume_Å³": 26.4, "moment_μB": 0.0, "cell's_moment_μB": 2.0, "atoms_near": "Cu -1.95 0.34 -1.68; Zr 1.46 -2.25 0.09; Cu -2.70 -0.19 0.58; Zr 1.98 1.16 1.60; Zr 1.30 2.18 -1.24; Zr -0.95 -0.40 2.65; Zr -1.48 2.43 0.30; Zr 0.21 -0.92 -2.75; Zr -1.63 -2.46 -0.63; Zr 3.36 -0.12 -1.23"}, "moving_most_across_the_top": "Zr, 2.8 Å from the guest", "at_the_end": {"neighbours": {"Cu": {"count": 3, "shortest_Å": 2.54, "mean_Å": 2.85}, "Zr": {"count": 8, "shortest_Å": 2.73, "mean_Å": 2.92}}, "charge_e": null, "moment_μB": 0.0, "cell's_moment_μB": 1.3}, "jump_Å": 2.14, "neighbours_left_behind": 3, "other_atoms_that_moved_over_1_Å": ["Cu 2.8", "Zr 2.3", "Zr 2.2", "Zr 1.9", "Cu 1.8", "Zr 1.5"], "band": [[0.0, 0.0], [0.4, 0.69], [0.7, 1.29], [1.1, 1.43], [1.6, 1.46], [2.1, 1.27], [2.1, 1.22]], "other_bands'_tops_eV": ["1.81 (unfinished)", "1.97 (unfinished)", "2.03 (unfinished)", "2.51 (unfinished)", "2.21 (unfinished)"], "moved_with_spin": false, "rise_in_the_cell's_pressure_from_start_to_top_GPa": 0.38}}, {"cell": 3, "doubts": ["Some of these results are doubtful; see the notes after them."], "solution_energy_eV": {"r²SCAN": -0.83, "PBEsol": -0.8, "RPBE": -0.7}, "barrier_eV": {"r²SCAN": 0.54, "PBEsol": 0.59, "RPBE": 0.54}, "top_over_the_element_eV": {"r²SCAN": -0.29, "PBEsol": -0.21, "RPBE": -0.17}, "end_over_start_eV": {"r²SCAN": 0.4, "PBEsol": 0.27, "RPBE": 0.17}, "log10_of_the_hop's_rate_per_s": {"100 °C": {"r²SCAN": 5.6, "PBEsol": 4.9, "RPBE": 5.6, "spread": 0.7}, "400 °C": {"r²SCAN": 9.1, "PBEsol": 8.7, "RPBE": 9.1, "spread": 0.4}}, "in_r²SCAN": {"start's_distance_from_the_void_Å": 0.6, "at_the_start": {"neighbours": {"Cu": {"count": 3, "shortest_Å": 2.67, "mean_Å": 2.78}, "Zr": {"count": 8, "shortest_Å": 2.62, "mean_Å": 2.97}}, "charge_e": -1.86, "volume_Å³": 24.9, "moment_μB": 0.0, "cell's_moment_μB": 1.7, "atoms_near": "Zr 0.68 0.82 -2.39; Cu 0.66 -1.88 -1.77; Zr 0.94 1.05 2.30; Zr 1.12 -2.24 1.05; Cu -0.74 2.51 -0.77; Zr -2.40 0.96 0.91; Zr -1.89 -2.12 -0.29; Cu -2.13 0.77 -1.89; Zr 3.16 -0.14 -0.41; Zr -1.31 -1.50 2.80; Zr 1.86 2.94 -0.18"}, "host_atoms_displaced_over_1_Å_at_the_start": {}, "rise_in_the_cell's_pressure_on_insertion_GPa": 1.25, "estimated_change_at_a_relaxed_volume_eV": {"solution_energy": -0.07, "barrier": 0.0}, "at_the_top": {"neighbours": {"Cu": {"count": 2, "shortest_Å": 2.64, "mean_Å": 2.75}, "Zr": {"count": 8, "shortest_Å": 2.72, "mean_Å": 3.02}}, "charge_e": -1.71, "volume_Å³": 25.9, "moment_μB": 0.0, "cell's_moment_μB": 1.5, "atoms_near": "Cu -1.05 1.78 -1.64; Zr -1.31 1.98 1.34; Zr -0.33 -2.49 -1.09; Zr 1.87 1.35 -1.63; Cu 2.05 -1.21 -1.59; Zr 2.28 -1.41 1.02; Zr -0.17 -0.48 3.00; Zr -2.89 -0.15 -1.11; Cu 0.49 3.10 -0.33; Zr 2.03 1.59 2.01; Cu -1.45 -2.54 1.65; Zr -0.86 -0.54 -3.41"}, "moving_most_across_the_top": "Cu, 3.4 Å from the guest", "at_the_end": {"neighbours": {"Cu": {"count": 3, "shortest_Å": 2.64, "mean_Å": 2.75}, "Zr": {"count": 7, "shortest_Å": 2.8, "mean_Å": 2.99}}, "charge_e": -1.57, "volume_Å³": 25.4, "moment_μB": 0.0, "cell's_moment_μB": 1.4}, "jump_Å": 2.5, "neighbours_left_behind": 6, "other_atoms_that_moved_over_1_Å": ["Cu 2.5", "Zr 2.5", "Cu 2.4", "Zr 1.0"], "band": [[0.0, 0.0], [0.6, 0.34], [1.1, 0.38], [1.2, 0.52], [1.4, 0.63], [1.4, 0.59], [1.4, 0.6], [1.5, 0.28], [1.6, 0.29], [1.9, 0.38], [2.5, 0.33]], "band's_warnings": ["neb_end_point"], "other_bands'_tops_eV": ["1.36", "1.36", "1.15 (unfinished)", "1.27 (unfinished)", "1.34 (unfinished)", "1.36 (unfinished)"], "moved_with_spin": false, "rise_in_the_cell's_pressure_from_start_to_top_GPa": -0.01}, "notes_on_the_results": {"doubts": ["The motion across the top is chiefly that of other atoms, so the barrier of the hopping atom's own step may differ."]}}], "run_times": ["a search for paths on the learned potential PET-MAD-S 1.6 (101 atoms): 3,030 s on 16 vCPUs (Intel Xeon).", "r²SCAN relaxations and elastic bands in our DFT code, for a guest in a void, 14 runs (101 atoms): 50 to 110 s each on one H100.", "searches for saddles and their ends with a learned potential, and not DFT, 6 runs (101 atoms): 43 to 178 s each on one shared H100.", "searches for lower electronic states, and single points in r²SCAN, PBEsol and RPBE, in our DFT code, 8 runs (100 to 101 atoms): 48 to 446 s each on one H100.", "a search for paths on the learned potential PET-MAD-S 1.6, 2 runs (101 atoms): 1,842 to 2,486 s each on 4 vCPUs (AMD EPYC).", "r²SCAN relaxation of an element's crystal in our DFT code (1 atoms): 7 s on 8 vCPUs (AMD EPYC).", "PBEsol relaxation of an element's crystal in our DFT code (1 atoms): 7 s on 8 vCPUs (AMD EPYC).", "RPBE relaxation of an element's crystal in our DFT code (1 atoms): 7 s on 8 vCPUs (AMD EPYC).", "searches for lower electronic states, and single points in r²SCAN, PBEsol and RPBE, in our DFT code, 2 runs (100 atoms): 63 to 140 s each on one H200."]}